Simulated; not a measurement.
{"formula": "Ag2MgF8", "space_group": "P2_1/c", "property": "surface energy and band edges", "of": {"face": "(0 1 1)", "termination": "F, with F (out of AgF) at 0.58 Å, Ag (out of AgF) at 1.07 Å, F at 1.51 Å and F at 2.04 Å beneath it as cut"}, "method": {"name": "r²SCAN on a slab, with HSE06 for the band edges that are marked so", "program": "dft", "known_error": "In our tests on ten faces, ionisation energies were on average 0.4 eV off in HSE06 and 0.8 in r²SCAN, and up to 1.1 and 1.7 too low (MgO), and seven faces' affinities 0.3 and 0.4 eV off on average, and up to 0.9 and 1.2; the surface energy is untested."}, "notes": ["The band edges are the crystal's own, and leave out the face's states in the gap.", "The cut isn't flat, but goes round some atoms.", "The slab is bare and stoichiometric. A learned potential (PET-OMat) chose its cut and starting positions, from which r²SCAN relaxed it, with its middle held. A reconstruction may have been missed.", "The remaining notes are on the crystal's structure and ground state.", "In our tests on oxides and fluorides of Cu or Ag that is beyond divalent, the gap in r²SCAN was typically 45 to 65% narrower than HSE06's, which may itself be too wide."], "structure": {"cell": {"a": 5.47, "b": 5.186, "c": 10.903, "beta": 108.99}, "sites": [["Ag", "4e", 0.3609, 0.2227, 0.3263], ["Mg", "2a", 0, 0, 0], ["F", "4e", 0.0601, 0.1381, 0.1795], ["F", "4e", 0.1585, 0.2013, 0.4425], ["F", "4e", 0.3334, 0.6908, 0.5306], ["F", "4e", 0.4389, 0.7305, 0.2871]], "relaxed_in": "r²SCAN", "starting_structure": "a guess, made by putting other elements into another crystal's structure, and relaxing or resizing it with learned potentials", "slab": {"atoms": 110, "thickness_A": 23.2, "surface_cell": {"a": 5.47, "b": 11.7, "gamma": 80.5}}}, "values": {"surface_energy_J_per_m2": 0.31, "ionisation_energy_eV": 9.91, "electron_affinity_eV": 8.32, "ionisation_energy_hse06_eV": 11.12, "electron_affinity_hse06_eV": 7.93, "gap_at_face_eV": 0.65, "filled_surface_states_above_valence_top_eV": 0.94, "tensile_surface_stress_averaged_over_directions_N_per_m": 0.1, "outer_atoms_move_out_from_slab_middle_A": {"F": -0.17}}, "ground_state": {"method": "r²SCAN", "program": "dft", "energy_above_hull_meV_per_atom": 0, "magnetic_order": "none"}, "notes_on_the_results": {"notes": ["The cut breaks 3.2 Mg–F (2.01 Å) bonds per nm², besides 6.3 Ag–F (2.65 to 2.72 Å) contacts, for the two new faces together."]}, "run_times": {"this_property": ["The learned potential PET-OMat, first guess at the structure, which DFT may not use (22 atoms): 16 s on 4 vCPUs (AMD EPYC).", "The learned potential PET-OMat, screening and relaxations of candidate slabs, 3 runs (at most 128 atoms): from 2.0 min (1 face) to 6.5 min (14 faces) on 16 vCPUs, summing to 11 min.", "r²SCAN relaxation in a fixed cell, 6 runs (cell with vacuum): from 21 s (44 atoms, 6 k-points, 6 steps) to 2.6 min (110 atoms, 10 k-points, 8 steps) on 16 vCPUs, summing to 5.8 min.", "r²SCAN single point, 8 runs: from 10 s (22 atoms, 144 k-points) to 91 s (110 atoms, 18 k-points, cell with vacuum) on 16 vCPUs (AMD EPYC), summing to 4.2 min.", "r²SCAN single point, 4 runs: from 12 s (22 atoms, 40 k-points) to 41 s (44 atoms, 6 k-points, cell with vacuum) on 4 vCPUs (AMD EPYC), summing to 99 s.", "r²SCAN single point with band energies, 3 runs (cell with vacuum): from 65 s (66 atoms, 8 k-points, bands at 22 k-points) to 2.3 min (110 atoms, 18 k-points, bands at 22 k-points) on 16 vCPUs, summing to 4.6 min.", "r²SCAN single point with band energies, 2 runs (22 atoms, bands at 1 k-point): 10 s (24 k-points) and 12 s (36 k-points) on 4 vCPUs (AMD EPYC).", "HSE06 single point with band energies (22 atoms, 36 k-points, bands at 5 k-points): 31 s on 16 vCPUs (AMD EPYC).", "HSE06 single point, 3 runs (cell with vacuum): from 48 s (44 atoms, 9 k-points) to 99 s (66 atoms, 6 k-points) on 16 vCPUs (AMD EPYC), summing to 3.5 min.", "Together these used 8.0 vCPU-hours.", "These runs were for 3 cuts of its faces together."]}}